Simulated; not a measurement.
{"formula": "CoIr2", "space_group": "Cm", "property": "orbital make-up of the electronic states", "method": {"name": "r²SCAN, with Löwdin's projections of the states", "program": "our DFT code", "known_error": "In our tests on 61 crystals, our DFT code and VASP agreed within 0.05 eV on a centre and 1 point on a share nine times in ten, but another choice of orbitals often changes a share by 10 to 60% of itself, and typically moves a centre by 0.1 eV, or by 0.3 for an early metal's d and 0.7 for a metal's p."}, "notes": ["Our DFT code projects the states on free atoms' orbitals, made orthogonal by Löwdin's method, and our own script averages over energy, so counts and shares are approximate.", "A shell's centre is the mean energy of the middle 80% of its filled states, over all its element's atoms, and its marks are the means around their 10% and 90% points. Its count includes its share of the bonds, so a formally empty shell has one too.", "Energies are from the Fermi level, and states are counted down to −12 eV. A shell may have gaps between its marks, so its centre is a mean and needn't be a level. Weight in a distant band can pull a mark far out, and the centre too.", "Densities of states are of both spins, and are converged to about 5%, except beside narrow peaks and in dips. Those at the Fermi level are averaged over about 0.1 eV, so beside a steep edge they take in its tail.", "The rest of the states lies in shells that aren't named, such as most elements' outer s, or in no orbital, as between the atoms. Most metals' empty p shells aren't projected on, so their neighbours' counts and shares take in part of that weight.", "These states are calculated without spin–orbit coupling, which would split Ir 5d.", "The remaining notes are on the crystal's structure and ground state.", "r²SCAN puts the magnetic metals Cr, Fe and Co too low in energy beside many of their compounds, so one that has been made can seem unstable, most of all where that element is among its competing phases.", "r²SCAN can give a metal moments that are too large, or that the real one lacks, and can choose the wrong order."], "values": {"filled_shells": {"Co 3d": {"electrons_per_atom": 7.6, "centre_eV": -2.85, "lower_mark_eV": -5.2, "upper_mark_eV": -0.7}, "Ir 5d": {"electrons_per_atom": 7.9, "centre_eV": -3.87, "lower_mark_eV": -6.7, "upper_mark_eV": -1.0}}, "states_at_the_fermi_level_per_eV_per_atom": 0.83, "mean_states_per_eV_per_atom_in_ranges_from_the_fermi_level": {"−1.5 to 0 eV": 1.09, "−0.3 to 0 eV": 0.88, "0 to 0.3 eV": 0.83, "0 to 1.5 eV": 1.09}, "shares_at_the_fermi_level_percent": {"Ir 5d": 55, "Co 3d": 38, "the rest": 7}, "states_at_the_fermi_level_per_eV_per_atom_of_its_element": {"Co 3d": 0.96, "Ir 5d": 0.68}}, "structure": {"cell": {"a": 9.701, "b": 2.691, "c": 6.326, "beta": 103.87}, "sites": [["Co", "2a", 0, 0, 0], ["Co", "2a", 0.3375, 0, 0.6791], ["Ir", "2a", 0.0577, 0, 0.6238], ["Ir", "2a", 0.3924, 0, 0.284], ["Ir", "2a", 0.6686, 0, 0.3386], ["Ir", "2a", 0.7258, 0, 0.9492]], "relaxed_in": "r²SCAN", "starting_structure": "a calculated one from the Alexandria database"}, "ground_state": {"method": "r²SCAN", "program": "our DFT code", "energy_above_hull_meV_per_atom": 17, "magnetic_order": "ferromagnetic"}, "notes_on_the_results": {"notes": ["Within 1.5 eV of the Fermi level the density of states, per eV and atom and averaged over about 0.1 eV, is highest (1.39) at −1.45 eV. Within 1.5 eV of the Fermi level it is lowest (0.71) at the upper end of that range."]}, "run_times": {"this_property": ["Our DFT code, r²SCAN single point with density of states (6 atoms, 1,176 k-points, 6,875-point k-mesh for the density of states, spin-polarised): 2.8 min on 16 vCPUs (AMD EPYC)."]}}